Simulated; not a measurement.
{"formula": "Nb5O9", "space_group": "P-1", "property": "electric field gradients and quadrupole couplings", "method": {"name": "r²SCAN", "program": "dft", "known_error": "In our tests on 74 crystals, none a known magnet or with a U, 83 quadrupole couplings lay typically 10% from the measured ones, but small ones can be far off, and in four salts with nearly degenerate d orbitals Fe's Mössbauer splittings were mostly 1.6 to 3 times too large."}, "notes": ["The gradients are for atoms at rest. Vzz is the tensor's principal value of largest size. A coupling is the size of eQVzz/h, for the isotope's tabulated quadrupole moment Q (Stone, IAEA, INDC(NDS)-0833, 2021). A site's number counts its element's sites in the structure's order.", "The gradients are those of the magnetic state, whose order, uneven filling of the orbitals or slight distortion can give a site a gradient or an asymmetry that the structure's symmetry forbids. Where it makes a site's atoms differ, the largest is given. An NQR line leaves out the hyperfine field of that order, which would split it.", "The remaining notes are on the crystal's structure and ground state.", "Without a U, r²SCAN can turn an insulating oxide or halide with moments into a metal.", "r²SCAN can give a metal moments that are too large, or that the real one lacks, and can choose the wrong order."], "caution": "Some of these results are doubtful; see the notes after them.", "values": {"sites": {"Nb1": {"Vzz_1e21_V_per_m2": 4.98, "asymmetry": 0.87, "Vzz_axis": "at 75° to its shortest bond (to O)", "isotope": "93Nb", "quadrupole_coupling_size_MHz": 38.6, "highest_NQR_line_MHz": 6.01}, "Nb2": {"Vzz_1e21_V_per_m2": -3.15, "asymmetry": 0.2, "Vzz_axis": "at 69° to its shortest bond (to O)", "isotope": "93Nb", "quadrupole_coupling_size_MHz": 24.3, "highest_NQR_line_MHz": 4.04}, "Nb3": {"Vzz_1e21_V_per_m2": 6.82, "asymmetry": 0.67, "Vzz_axis": "at 56° to its shortest bond (to O)", "isotope": "93Nb", "quadrupole_coupling_size_MHz": 52.8, "highest_NQR_line_MHz": 8.47}, "Nb4": {"Vzz_1e21_V_per_m2": -4.41, "asymmetry": 0.86, "Vzz_axis": "at 19° to its shortest bond (to O)", "isotope": "93Nb", "quadrupole_coupling_size_MHz": 34.1, "highest_NQR_line_MHz": 5.33}, "Nb5": {"Vzz_1e21_V_per_m2": -4.03, "asymmetry": 0.63, "Vzz_axis": "at 73° to its shortest bond (to O)", "isotope": "93Nb", "quadrupole_coupling_size_MHz": 31.2, "highest_NQR_line_MHz": 5.03}, "Nb6": {"Vzz_1e21_V_per_m2": 2.08, "asymmetry": 0.93, "Vzz_axis": "at 82° to its shortest bond (to O)", "isotope": "93Nb", "quadrupole_coupling_size_MHz": 16.1, "highest_NQR_line_MHz": 2.49}, "O1": {"Vzz_1e21_V_per_m2": 2.14, "asymmetry": 0.57, "isotope": "17O", "quadrupole_coupling_size_MHz": 1.33, "highest_NQR_line_MHz": 0.377}, "O2": {"Vzz_1e21_V_per_m2": 2.82, "asymmetry": 0.16, "isotope": "17O", "quadrupole_coupling_size_MHz": 1.75, "highest_NQR_line_MHz": 0.522}, "O3": {"Vzz_1e21_V_per_m2": 1.29, "asymmetry": 0.99, "isotope": "17O", "quadrupole_coupling_size_MHz": 0.8, "highest_NQR_line_MHz": 0.212}, "O4": {"Vzz_1e21_V_per_m2": -2.48, "asymmetry": 0.88, "isotope": "17O", "quadrupole_coupling_size_MHz": 1.53, "highest_NQR_line_MHz": 0.414}, "O5": {"Vzz_1e21_V_per_m2": -2.03, "asymmetry": 0.75, "isotope": "17O", "quadrupole_coupling_size_MHz": 1.26, "highest_NQR_line_MHz": 0.347}, "O6": {"Vzz_1e21_V_per_m2": -1.51, "asymmetry": 0.84, "isotope": "17O", "quadrupole_coupling_size_MHz": 0.936, "highest_NQR_line_MHz": 0.254}, "O7": {"Vzz_1e21_V_per_m2": 2.51, "asymmetry": 0.79, "isotope": "17O", "quadrupole_coupling_size_MHz": 1.55, "highest_NQR_line_MHz": 0.425}, "O8": {"Vzz_1e21_V_per_m2": -3.64, "asymmetry": 0.31, "isotope": "17O", "quadrupole_coupling_size_MHz": 2.25, "highest_NQR_line_MHz": 0.664}, "O9": {"Vzz_1e21_V_per_m2": 1.89, "asymmetry": 0.63, "isotope": "17O", "quadrupole_coupling_size_MHz": 1.17, "highest_NQR_line_MHz": 0.329}}}, "structure": {"cell": {"a": 5.789, "b": 7.603, "c": 8.778, "alpha": 69.17, "beta": 76.22, "gamma": 67.78}, "sites": [["Nb", "1a", 0, 0, 0], ["Nb", "1c", 0, 0.5, 0], ["Nb", "2i", 0.2537, 0.1759, 0.568], ["Nb", "2i", 0.3314, 0.6577, 0.5575], ["Nb", "2i", 0.3405, 0.1833, 0.1892], ["Nb", "2i", 0.3634, 0.644, 0.2428], ["O", "2i", 0.0324, 0.1706, 0.7653], ["O", "2i", 0.072, 0.1882, 0.4071], ["O", "2i", 0.0853, 0.1879, 0.0757], ["O", "2i", 0.2558, 0.4502, 0.4736], ["O", "2i", 0.2626, 0.4722, 0.1477], ["O", "2i", 0.2607, 0.486, 0.8024], ["O", "2i", 0.3765, 0.8449, 0.9807], ["O", "2i", 0.4326, 0.8657, 0.312], ["O", "2i", 0.426, 0.8694, 0.6301]], "relaxed_in": "r²SCAN", "starting_structure": "a guess, made by putting other elements into another crystal's structure, and relaxing or resizing it with learned potentials"}, "ground_state": {"method": "r²SCAN", "program": "dft", "energy_above_hull_meV_per_atom": 78, "magnetic_order": "ferromagnetic"}, "notes_on_the_results": {"notes": ["By Löwdin's projections, Nb1's d orbitals hold 3.26 electrons, and dxy + dx²−y² − (dxz + dyz)/2 − dz² is +0.15, with z along the axis of Vzz; Nb3's d orbitals hold 3.17 electrons, and dxy + dx²−y² − (dxz + dyz)/2 − dz² is +0.04, with z along the axis of Vzz; Nb4's d orbitals hold 3.75 electrons, and dxy + dx²−y² − (dxz + dyz)/2 − dz² is −0.11, with z along the axis of Vzz. These counts move charge from anions to cations, so they compare only between sites with like neighbours, and to about 0.03 electron. A positive imbalance makes Vzz more positive, but uneven p orbitals, which aren't counted, often outweigh it.", "At O1, O2, O3, O4, O5, O6, O7, O8 and O9, a coarser mesh of k-points may change the gradient by up to a quarter, or by 0.04 × 10²¹ V/m² where it is small.", "Where the asymmetry is near 1, Vzz's sign and axis say little.", "The remaining notes are on the crystal's structure and ground state.", "Another structure of this formula, one built by analogy with a form of V₅O₉, in space group P1, lies 9 meV per atom below the crystal."]}, "run_times": {"this_property": ["r²SCAN single point with electric field gradients, 2 runs (28 atoms, spin-polarised): 1.7 min (168 k-points) and 6.8 min (336 k-points) on 16 vCPUs.", "r²SCAN single point (28 atoms, 324 k-points, spin-polarised): 2.9 min on 16 vCPUs (AMD EPYC).", "Together these used 3.0 vCPU-hours."]}}